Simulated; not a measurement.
{"formula": "VNi6Al", "space_group": "P4/mmm", "property": "relaxed structure and formation energy", "method": {"name": "r²SCAN", "program": "dft", "known_error": "On alloys and other crystals with few anions or none in our tests, it missed measured formation enthalpies by 0.05 eV per atom and volumes by 1.5% on average. Its competing phases and elements may have used any of our builds. Put on one zero, their energies agreed within 0.13 meV per atom in nine of ten, but about one magnetic run in fifty ended in another state."}, "notes": ["A learned potential took the relaxation's first steps, and DFT finished it. No distortion of lower symmetry was looked for, except any that an order of spins or orbitals brings, so the crystal may be unstable against one.", "The hull is built from a list of measured and predicted phases of these elements, in the same method. Most of those were relaxed by a learned potential and then loosely by DFT, which in a few left the potential's cell as it was.", "In our tests the cohesive energies of 22 transition metals missed by 0.4 eV per atom on average, and a compound carries its elements' errors in proportion.", "The states at the Fermi level are averaged over about 0.1 eV.", "A label such as Ni1 counts that element's sites, in the structure's order.", "The formation energy is relative to bcc V, ferromagnetic fcc Ni and fcc Al.", "Our list of phases has no other structure of this formula, so none was compared."], "structure": {"cell": {"a": 3.522, "c": 7.014}, "sites": [["V", "1a", 0, 0, 0], ["Ni", "1c", 0.5, 0.5, 0], ["Ni", "1d", 0.5, 0.5, 0.5], ["Ni", "4i", 0, 0.5, 0.2445], ["Al", "1b", 0, 0, 0.5]], "relaxed_in": "r²SCAN", "before_relaxation": {"source": "a calculated one, made by putting other elements into a structure from the Materials Project or the Crystallography Open Database and relaxing it with the learned potential PET-OMat", "space_group": "P4/mmm", "cell": {"a": 3.562, "c": 7.041}, "sites": [["V", "1a", 0, 0, 0], ["Ni", "1c", 0.5, 0.5, 0], ["Ni", "1d", 0.5, 0.5, 0.5], ["Ni", "4i", 0, 0.5, 0.2452], ["Al", "1b", 0, 0, 0.5]]}}, "values": {"formation_energy_eV_per_atom": -0.349, "energy_above_hull_meV_per_atom": 0, "cohesive_energy_eV_per_atom": 4.87, "band_gap_eV": 0.0, "states_at_fermi_level_per_eV_per_atom": 0.15, "unenhanced_sommerfeld_coefficient_mJ_per_K2_per_mol_of_atoms": 0.35, "density_g_per_cm3": 8.21, "volume_Å3_per_atom": 10.87, "magnetic_order": "none", "dimensions_of_bonding": 3, "is_polar": false, "nearest_neighbours_Å": {"Ni–Ni": 2.46, "V–Ni": 2.46, "Ni–Al": 2.49}, "neighbours": {"V": "12 Ni (8 at 2.46 and 4 at 2.49 Å) [cuboctahedron]", "Ni1": "8 Ni at 2.46 Å and 4 V at 2.49 Å [cuboctahedron]", "Ni2": "4 Al at 2.49 Å and 8 Ni at 2.51 Å [cuboctahedron]", "Ni3": "2 V at 2.46 Å, 8 Ni (2 at 2.46, 4 at 2.49 and 2 at 2.51 Å) and 2 Al at 2.51 Å [cuboctahedron]", "Al": "12 Ni (4 at 2.49 and 8 at 2.51 Å) [cuboctahedron]"}, "shortest_distances_of_other_pairs_Å": {"V–Al": 3.51, "V–V": 3.52, "Al–Al": 3.52}, "lowest_mixture_of_other_formulas": [{"formula": "VNi9Al2", "space_group": "P4/mmm", "share_of_atoms": 0.75, "formation_energy_eV_per_atom": -0.377, "structure_is_from": "the Materials Project"}, {"formula": "VNi3", "space_group": "I4/mmm", "share_of_atoms": 0.25, "formation_energy_eV_per_atom": -0.223, "structure_is_from": "the Materials Project"}], "energy_above_that_mixture_meV_per_atom": -10}, "notes_on_the_results": {"notes": ["The relaxed crystal is itself among the listed phases, one built by analogy with a form of VNi₆Ga.", "No lower state came from starting with parallel or opposed spins.", "Its electrons could fill whole bands, but these overlap the next by at least 1.04 eV."]}, "run_times": {"relaxation_and_ground_state": ["The learned potential PET-OMat, first guess at the structure, which DFT may not use (8 atoms): 11 s on 4 vCPUs (AMD EPYC).", "r²SCAN single point, 12 runs: from 6 s (8 atoms, 384 k-points, light settings) to 26 s (16 atoms, 192 k-points, spin-polarised, light settings) on 4 vCPUs (AMD EPYC), summing to 2.5 min.", "r²SCAN single point (16 atoms, 250 k-points, spin-polarised, light settings): 15 s on 16 vCPUs (AMD EPYC).", "r²SCAN relaxation (8 atoms, 432 k-points, 5 steps): 14 s on 4 vCPUs (AMD EPYC).", "r²SCAN single point with band energies (8 atoms, 486 k-points, bands at 242 k-points): 27 s on 4 vCPUs (AMD EPYC).", "Together these used 18 vCPU-minutes."]}}